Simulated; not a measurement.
{"formula": "MgMn(OH)2Cl2", "space_group": "P3m1", "property": "magnetic ground state among collinear orders", "method": {"name": "r²SCAN+U+rVV10 (U = 1.7 eV on Mn)", "program": "dft", "known_error": "On oxides and halides with a U in our tests, it told rightly whether a magnet has a net moment or is an antiferromagnet in 158 of 184, missed measured ordered moments by 0.3 μB on average, and gave an order to 10 of 11 that really have none. Its competing phases and elements may have used any of our builds. Put on one zero, their energies agreed within 0.13 meV per atom in nine of ten, but about one magnetic run in fifty ended in another state."}, "notes": ["The moments are spins alone, and a site's is that within a sphere whose radius is about 0.4 of its atom's shortest bond.", "In our tests on oxides of divalent Mn or Ni, the gap in r²SCAN with a U was mostly too narrow, by up to 1.8 eV.", "The nearest spins form triangles, whose three spins can't all be opposed. So a non-collinear order, which this search leaves out, may be lower."], "caution": "Some of these results are doubtful; see the notes after them.", "structure": {"cell": {"a": 3.425, "c": 10.233}, "sites": [["Mg", "1a", 0, 0, 0], ["Mn", "1b", "1/3", "2/3", 0.4995], ["O", "1c", "2/3", "1/3", 0.0722], ["O", "1c", "2/3", "1/3", 0.5792], ["H", "1c", "2/3", "1/3", 0.1669], ["H", "1c", "2/3", "1/3", 0.674], ["Cl", "1a", 0, 0, 0.3346], ["Cl", "1b", "1/3", "2/3", 0.8404]], "relaxed_in": "r²SCAN+U+rVV10 (U = 1.7 eV on Mn)", "starting_structure": "a calculated one from the Open Quantum Materials Database"}, "values": {"magnetic_order": "antiferromagnetic", "kind_of_order_is_decided_in_this_method": true, "net_moment_μB_per_formula_unit": 0.0, "site_moments_μB": {"Mn": [4.21, -4.21]}, "list_of_orders": [{"order": "the ground state's order (spins opposed in 2/3 of the Mn–Mn pairs at 3.43 Å, 1/3 at 5.94 Å and none at 10.22 Å)", "energy_meV_per_magnetic_atom": -7.1}, {"order": "spins opposed in 2/3 of the Mn–Mn pairs at 3.43 Å, 2/3 at 5.94 Å and all at 10.22 Å", "energy_meV_per_magnetic_atom": -6.3}, {"order": "spins opposed in 2/3 of the Mn–Mn pairs at 3.43 Å, 2/3 at 5.94 Å and none at 10.22 Å", "energy_meV_per_magnetic_atom": -6.3}, {"order": "spins opposed in 1/3 of the Mn–Mn pairs at 3.43 Å, 2/3 at 5.94 Å and none at 10.22 Å", "energy_meV_per_magnetic_atom": -3.9}, {"order": "parallel spins", "energy_meV_per_magnetic_atom": 0}]}, "ground_state": {"method": "r²SCAN+U+rVV10", "program": "dft", "energy_above_hull_meV_per_atom": 27}, "notes_on_the_results": {"notes": ["By their coarse meshes of k-points, the list's energies can be several meV off.", "Spins are opposed in 2/3 of the Mn–Mn pairs at 3.43 Å. The spins form (110) layers 1.7 Å apart, two up and two down.", "This is the lowest state found from six collinear starts. The list's distances and energies, per Mn, are from rougher runs with fewer k-points, on the structure relaxed from parallel spins. With the two compared states relaxed and with the full k-points, this state lies 7.7 meV per Mn below parallel spins. The list leaves out further states, from 0.0 up.", "In its magnetic order, a distortion shifts atoms by up to 0.01 Å, which is averaged out in the structure that is given."]}}